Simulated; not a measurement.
{"material": "amorphous Zn₄₉Ga₂₃Sn₂₁In₇ oxide", "family": "amorphous oxide semiconductors", "design": {"base": "Zn", "second": "Sn", "second_percent": 21, "third": "Ga", "third_percent": 23, "fourth": "In", "fourth_percent": 7}, "nominal_atomic_percent": {"Ga": 9.75, "In": 2.97, "O": 57.63, "Sn": 8.9, "Zn": 20.76}, "method": "One cell of this glass, which learned potentials quenched from the melt and DFT then relaxed. One cell's values scatter about the glass's. Springs kept the hot anions from pairing. So fast a quench leaves more disorder than a real glass has, and the composition may really crystallise or unmix. VASP then calculated the cells in r²SCAN+rVV10 at one k-point, without spin. A cell counts as relaxed if no force is over 0.15 eV/Å. A learned potential proposes how the ions follow a strain or a field, and directions in which it slides are pinned. That can leave one cell's modulus a fifth too high. The moduli are Voigt's averages, an upper bound. Neighbours are counted within 1.32 times the cation's usual distance to its three nearest anions, and their means are over the cations. The mean bond length averages each kind of bond's median. The formation energy is from the elements' crystals and molecules, whose runs had their own cutoff and k-meshes, with no correction. The electrons' responses are plain r²SCAN's. ε∞ is from our DFT code, by perturbation theory on a 3×3×3 mesh, with the cells as VASP had relaxed them. The ions' part of κ is VASP's, with Born charges from a finite field at one k-point. The spectrum is VASP's, of independent electrons on a 3×3×3 mesh, with the empty bands raised by HSE06's shift. Tauc's line is fitted where α is 30,000 to 200,000 per cm, and no gap is given where it ends well below the cells' lowest transitions. The index is at 633 nm, from our DFT code's ε∞, with that spectrum's dispersion.", "check_against_measurements": {"summary": "Against measurements on dense films and bulk glasses of oxides and oxynitrides, this method's mean error, and its root-mean-square error in a change, were: density 1% low and 5% (45 cases); Young's modulus 18% low and 21% (29 cases); index 1% high and 3% (34 cases); dielectric constant κ 3% low and 37% (76 cases); Tauc gap 13% low and 23% (31 cases, and 1 with no value). Over amorphous materials of all sorts, they were 1% high and 2% for 50 bond lengths, and 1% high and 13% for 53 coordination numbers. No formation energy or thermal conductivity was compared. Those cases had ε∞ from VASP's finite field at one k-point, so the index and κ with our DFT code's ε∞ haven't been compared with measurements.", "properties": {"density": {"bar": "met", "least_change_taken_as_resolved": "12%"}, "Young's modulus": {"bar": "missed, with an error in a change of 21% (23% among films), against a bar of 11% and 64% for predicting no change", "least_change_taken_as_resolved": "26%"}, "refractive index": {"bar": "missed, with an error in a change of 4.1% among films, against a bar of 3.5% and 19% for predicting no change", "least_change_taken_as_resolved": "7%"}, "dielectric constant κ": {"bar": "missed, with an error in a change of 37% (45% among films), against a bar of 15% and 90% for predicting no change", "least_change_taken_as_resolved": "57%"}, "mean bond length": {"bar": "missed, with an error in a change of 2.7% among films, against a bar of 2% and 22% for predicting no change", "least_change_taken_as_resolved": "4%"}, "mean coordination number": {"bar": "missed, with an error in a change of 13% (15% among films), against a bar of 10% and 69% for predicting no change", "least_change_taken_as_resolved": "17%"}}}, "atoms_in_the_cell": {"Ga": 9, "In": 3, "O": 57, "Sn": 9, "Zn": 21}, "density_g_per_cm3": 6.052, "youngs_modulus_gpa": 107.153, "mean_coordination": 4.833, "mean_bond_length_angstrom": 2.017, "formation_energy_ev_per_atom": -1.731, "static_dielectric_constant": 14.752, "refractive_index": 2.11, "bulk_modulus_gpa": 117.82, "shear_modulus_gpa": 39.733, "electronic_dielectric_constant": 4.228, "hse06_gap_between_levels_at_gamma_ev": 2.541, "failures": [], "structure_from_the_learned_potential": {"cubic_cell_side_angstrom": 10.618, "positions_angstrom": {"Ga": [[5.37, 7.021, 3.743], [5.195, 10.299, 6.431], [9.968, 9.589, 2.282], [6.287, 1.814, 8.967], [9.215, 1.184, 10.368], [2.313, 0.174, 4.878], [4.101, 2.404, 0.631], [1.759, 6.628, 10.214], [6.082, 4.669, 9.942]], "In": [[4.67, 5.04, 6.419], [10.456, 8.684, 5.164], [9.98, 4.915, 5.13]], "O": [[9.215, 6.884, 5.136], [2.259, 2.184, 0.536], [5.682, 3.454, 5.342], [3.039, 9.685, 3.578], [10.605, 3.768, 8.877], [2.341, 6.761, 1.432], [0.091, 0.498, 2.98], [9.446, 5.265, 2.863], [5.825, 3.611, 8.492], [7.009, 9.584, 7.038], [5.055, 6.676, 1.917], [0.474, 8.123, 2.831], [7.941, 4.569, 10.291], [4.558, 1.314, 9.821], [0.858, 7.741, 8.993], [3.411, 0.355, 6.303], [2.174, 10.072, 8.63], [8.338, 7.132, 8.702], [4.191, 9.371, 1.179], [1.501, 4.235, 2.012], [6.889, 10.384, 2.224], [4.658, 8.755, 7.448], [2.119, 2.469, 8.119], [6.15, 6.43, 6.884], [1.781, 8.386, 6.002], [1.314, 5.661, 4.192], [9.947, 2.565, 0.747], [8.914, 9.16, 3.772], [5.582, 0.512, 4.657], [6.861, 5.955, 3.979], [0.653, 0.282, 5.725], [7.375, 1.394, 10.449], [8.404, 0.993, 5.452], [9.724, 9.04, 7.067], [4.78, 1.477, 2.13], [5.592, 1.277, 7.322], [2.825, 3.937, 6.022], [3.27, 7.756, 9.784], [5.73, 6.434, 9.609], [0.048, 5.824, 0.334], [2.985, 6.189, 7.368], [3.998, 3.991, 3.254], [9.413, 10.061, 0.559], [0.301, 3.15, 4.708], [8.297, 7.583, 1.363], [5.848, 8.714, 4.02], [2.591, 1.737, 3.821], [7.364, 3.114, 2.614], [1.603, 10.058, 0.758], [8.023, 1.924, 7.979], [0.324, 5.667, 6.897], [2.259, 4.885, 9.698], [6.274, 8.972, 9.936], [4.12, 6.272, 4.767], [4.848, 4.072, 0.588], [8.379, 4.247, 6.432], [10.086, 0.486, 8.832]], "Sn": [[2.135, 3.719, 4.057], [1.667, 4.435, 7.725], [4.946, 7.755, 0.263], [8.695, 0.1, 7.286], [4.932, 10.141, 2.913], [2.717, 8.262, 7.842], [0.899, 3.674, 0.078], [6.509, 7.89, 8.184], [0.575, 6.092, 2.319]], "Zn": [[1.543, 1.1, 1.956], [6.163, 4.205, 3.555], [10.002, 7.168, 7.764], [3.705, 5.207, 1.77], [4.608, 2.198, 4.138], [2.403, 6.706, 5.395], [7.576, 9.273, 0.744], [8.654, 3.968, 1.524], [8.351, 7.052, 3.215], [10.108, 1.43, 4.553], [7.182, 2.586, 6.204], [8.751, 3.882, 8.369], [2.282, 8.727, 2.024], [3.816, 1.896, 7.622], [3.233, 10.495, 10.251], [7.42, 10.27, 4.232], [7.612, 5.99, 5.851], [6.776, 1.617, 1.679], [1.239, 0.816, 7.562], [8.697, 6.436, 10.496], [0.495, 9.578, 9.791]]}}, "structure_relaxed_by_dft": {"cubic_cell_side_angstrom": 10.587, "positions_angstrom": {"Ga": [[5.354, 7.009, 3.765], [5.185, 10.255, 6.391], [9.839, 9.417, 2.211], [6.246, 1.834, 8.929], [9.186, 1.222, 10.308], [2.288, 0.154, 4.854], [4.091, 2.406, 0.658], [1.749, 6.6, 10.179], [6.075, 4.684, 9.911]], "In": [[4.674, 4.988, 6.455], [10.441, 8.681, 5.137], [9.954, 4.876, 5.122]], "O": [[9.229, 6.856, 5.19], [2.247, 2.141, 0.551], [5.665, 3.455, 5.322], [3.04, 9.636, 3.567], [10.57, 3.751, 8.87], [2.357, 6.733, 1.438], [0.03, 0.375, 2.948], [9.41, 5.264, 2.872], [5.784, 3.649, 8.432], [7.001, 9.551, 7.002], [5.095, 6.697, 1.914], [0.49, 8.07, 2.871], [7.93, 4.609, 10.279], [4.543, 1.334, 9.791], [0.84, 7.704, 8.949], [3.4, 0.355, 6.268], [2.161, 10.049, 8.587], [8.319, 7.162, 8.708], [4.173, 9.384, 1.165], [1.481, 4.206, 2.014], [6.876, 10.331, 2.216], [4.641, 8.726, 7.429], [2.108, 2.449, 8.128], [6.133, 6.414, 6.873], [1.795, 8.362, 5.972], [1.319, 5.61, 4.194], [9.922, 2.564, 0.772], [8.851, 9.074, 3.793], [5.57, 0.526, 4.64], [6.864, 5.952, 3.957], [0.628, 0.274, 5.697], [7.342, 1.443, 10.422], [8.367, 0.998, 5.426], [9.711, 9.03, 7.047], [4.786, 1.482, 2.144], [5.579, 1.275, 7.282], [2.819, 3.88, 6.006], [3.248, 7.734, 9.752], [5.702, 6.447, 9.587], [0.059, 5.809, 0.343], [2.981, 6.152, 7.361], [3.984, 3.973, 3.226], [9.381, 10.068, 0.485], [0.283, 3.106, 4.676], [8.52, 7.717, 1.399], [5.805, 8.71, 4.069], [2.561, 1.705, 3.772], [7.366, 3.101, 2.651], [1.582, 9.985, 0.732], [7.999, 1.933, 7.961], [0.33, 5.616, 6.885], [2.273, 4.852, 9.685], [6.247, 8.978, 9.895], [4.123, 6.213, 4.777], [4.855, 4.074, 0.597], [8.352, 4.234, 6.417], [10.076, 0.528, 8.772]], "Sn": [[2.123, 3.679, 4.033], [1.673, 4.403, 7.715], [4.906, 7.769, 0.257], [8.674, 0.114, 7.249], [4.92, 10.124, 2.903], [2.699, 8.238, 7.817], [0.911, 3.642, 0.088], [6.488, 7.878, 8.159], [0.584, 6.066, 2.331]], "Zn": [[1.474, 1.032, 1.94], [6.124, 4.208, 3.526], [9.951, 7.138, 7.694], [3.724, 5.224, 1.768], [4.592, 2.194, 4.157], [2.401, 6.659, 5.39], [7.548, 9.298, 0.682], [8.631, 3.968, 1.535], [8.341, 7.052, 3.242], [10.051, 1.399, 4.47], [7.161, 2.576, 6.166], [8.727, 3.887, 8.343], [2.272, 8.695, 2.023], [3.785, 1.861, 7.571], [3.189, 10.51, 10.211], [7.389, 10.211, 4.248], [7.595, 5.991, 5.841], [6.774, 1.614, 1.694], [1.202, 0.823, 7.538], [8.741, 6.474, 10.485], [0.456, 9.542, 9.737]]}}, "run_times": ["r²SCAN response to a field in our DFT code, 4 runs (97 to 99 atoms): 25 to 33 s each on one H100."]}